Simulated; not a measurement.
{"formula": "CsRh5S8", "space_group": "C2/m", "property": "pair of antisites", "of": {"defect": "Cs and Rh on each other's sites", "ends_as": "another defect, in which an exchanged atom lies far from the site that it was given", "charge": 0}, "method": {"name": "r²SCAN supercell, relaxed in a fixed cell", "program": "dft", "known_error": "It wasn't checked against measurement; in our tests larger cells changed it by up to 0.52 eV, and may change it by more where the two atoms aren't neighbours or leave their sites."}, "notes": ["Two nearby atoms of unlike elements, from among Cs and Rh, were exchanged in a supercell of 84 atoms that repeats every 10.6 Å, and all atoms were relaxed in the fixed cell.", "Only the neutral defect was calculated, though in a crystal with a gap a charged one may cost less.", "An element's sites are numbered in the order in which the structure lists them."], "caution": "Some of these results are doubtful; see the notes after them.", "values": {"energy_to_exchange_two_nearby_atoms_eV": 6.07}, "structure": {"cell": {"a": 18.174, "b": 3.527, "c": 8.685, "beta": 105.73}, "sites": [["Cs", "2a", 0, 0, 0], ["Rh", "2d", 0, 0.5, 0.5], ["Rh", "4i", 0.1599, 0, 0.4728], ["Rh", "4i", 0.2028, 0, 0.8289], ["S", "4i", 0.0778, 0, 0.6349], ["S", "4i", 0.2619, 0, 0.3444], ["S", "4i", 0.323, 0, 0.0162], ["S", "4i", 0.412, 0, 0.6622]], "relaxed_in": "r²SCAN", "starting_structure": "a calculated one from the Alexandria database"}, "ground_state": {"method": "r²SCAN", "program": "dft", "energy_above_hull_meV_per_atom": 0, "magnetic_order": "none"}, "notes_on_the_results": {"notes": ["The cheapest pair that stays exchanged is Cs–Rh3 (5.59 Å), whose exchange takes 6.07 eV.", "The exchanged Rh ends 2.4 Å and the exchanged Cs ends 1.2 Å from the site that it was given, so the energy is that of what the swap turns into, and not of a plain pair of antisites. The distances that shorten by 0.4 Å or more, to under 3.6 Å, are 2 Rh–S from 3.70 to 2.35 Å, 1 Cs–S from 4.42 to 3.40 Å, 2 Rh–S from 3.42 to 2.50 Å, 1 Rh–Rh from 4.34 to 2.84 Å, 1 Rh–S from 4.89 to 2.55 Å, 1 Rh–Rh from 5.49 to 3.48 Å and 6 more, which may include new bonds. In all, 1 Rh, 1 Cs and 1 S move by 1.2 to 2.4 Å.", "The exchanged atoms' moments: Rh +0.5 μB, against +0.0 on its own site. Each is counted in a sphere whose size follows the atom's shortest bond, so part of a change can come from that. It has a moment of 2.00 μB. The crystal's gap in r²SCAN is 0.64 eV, and the swap leaves 1.0 empty states in it, about 0.4 eV above the valence band. Further empty levels lie down to about 0.1 eV under the conduction band.", "One Cs lies 7.1 Å away, about as far as the supercell reaches, yet its bond to one S, which is 4.2 Å from the defect, goes from 3.70 to 3.54 Å. So the distortion may be that of the defect and its copies together, and a lone one's may differ. A learned potential (PET-OMat) gave DFT its first guesses, and found no other low minimum by pushing the atoms around this pair, leaving aside any in which it goes back. Also relaxed: Cs–Rh3 (4.33 Å), 0.66 eV higher; Cs–Rh2 (6.05 Å), 1.31 eV higher; Cs–Rh2 (4.34 Å), 1.82 eV higher. Cs–Rh1 (4.69 Å) doesn't count, since on relaxing one of the two atoms goes back to its own site. But the exchange of Cs–Rh1 (4.69 Å) then leaves another defect, with an atom of Rh 2.6 Å from the nearest Rh site. That takes only about 3.5 eV, on the relaxation's k-points and with no further check, so the crystal may disorder more easily than its swap suggests. Further pairs were relaxed only with that potential, which puts Cs–Rh1 (6.84 Å) higher, though it can misrank them, but can't rule out Cs–Rh3 (5.49 Å) and Cs–Rh2 (5.59 Å).", "The remaining notes are on the crystal's structure and ground state.", "At its size, the gap in r²SCAN is typically 20 to 40% too narrow, by our tests, and can be under half the real one."]}, "run_times": {"this_property": ["The learned potential PET-OMat, relaxations of a supercell with an antisite pair, 2 runs (84 atoms): 48 s (3 defect positions) and 1.8 min (5 defect positions) on 16 vCPUs.", "r²SCAN relaxation in a fixed cell, 11 runs (84 atoms, 12 k-points): from 2.2 min (6 steps) to 8.2 min (19 steps) on 16 vCPUs, summing to 53 min.", "r²SCAN single point, 12 runs: from 13 s (14 atoms, 180 k-points) to 7.4 min (84 atoms, 30 k-points, spin-polarised) on 16 vCPUs, summing to 29 min.", "r²SCAN single point (14 atoms, 72 k-points): 33 s on 4 vCPUs (Intel Xeon).", "Together these used 23 vCPU-hours.", "Its runs, timed or not, include those on the perfect crystal."]}}